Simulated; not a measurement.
{"formula": "WMo2Mn5B2", "space_group": "P4/mbm", "property": "orbital make-up of the electronic states", "method": {"name": "r²SCAN, with Löwdin's projections of the states", "program": "our DFT code", "known_error": "In our tests on 61 crystals, our DFT code and VASP agreed within 0.05 eV on a centre and 1 point on a share nine times in ten, but another choice of orbitals often changes a share by 10 to 60% of itself, and typically moves a centre by 0.1 eV, or by 0.3 for an early metal's d and 0.7 for a metal's p."}, "notes": ["Our DFT code projects the states on free atoms' orbitals, made orthogonal by Löwdin's method, and our own script averages over energy, so counts and shares are approximate.", "A shell's centre is the mean energy of the middle 80% of its filled states, over all its element's atoms, and its marks are the means around their 10% and 90% points. Its count includes its share of the bonds, so a formally empty shell has one too.", "Energies are from the Fermi level, and states are counted down to −12 eV, or −17 for W 5d, Mo 4d and B 2p. A shell may have gaps between its marks, so its centre is a mean and needn't be a level. Weight in a distant band can pull a mark far out, and the centre too.", "Densities of states are of both spins, and are converged to about 5%, except beside narrow peaks and in dips. Those at the Fermi level are averaged over about 0.1 eV, so beside a steep edge they take in its tail.", "The rest of the states lies in shells that aren't named, such as most elements' outer s, or in no orbital, as between the atoms. Most metals' empty p shells aren't projected on, so their neighbours' counts and shares take in part of that weight.", "These states are calculated without spin–orbit coupling, which would split W 5d.", "The remaining notes are on the crystal's structure and ground state.", "r²SCAN can give a metal moments that are too large, or that the real one lacks, and can choose the wrong order."], "caution": "The crystal's structure or ground state is in some doubt; see the notes after the results.", "structure": {"cell": {"a": 8.586, "c": 3.16}, "sites": [["W", "2a", 0, 0, 0], ["Mo", "4g", 0.1722, 0.6722, 0], ["Mn", "2c", 0, 0.5, 0.5], ["Mn", "8j", 0.0695, 0.2166, 0.5], ["B", "4g", 0.3833, 0.8833, 0]], "relaxed_in": "r²SCAN", "starting_structure": "a calculated one from the Alexandria database"}, "values": {"filled_shells": {"W 5d": {"electrons_per_atom": 5.0, "centre_eV": -3.07, "lower_mark_eV": -5.0, "upper_mark_eV": -1.1}, "Mo 4d": {"electrons_per_atom": 5.2, "centre_eV": -2.63, "lower_mark_eV": -5.3, "upper_mark_eV": -0.6}, "Mn 3d": {"electrons_per_atom": 5.7, "centre_eV": -2.51, "lower_mark_eV": -4.7, "upper_mark_eV": -0.6}, "B 2p": {"electrons_per_atom": 2.7, "centre_eV": -3.96, "lower_mark_eV": -6.1, "upper_mark_eV": -1.2}}, "states_at_the_fermi_level_per_eV_per_atom": 0.64, "mean_states_per_eV_per_atom_in_ranges_from_the_fermi_level": {"−1.5 to 0 eV": 0.91, "−0.3 to 0 eV": 0.74, "0 to 0.3 eV": 0.58, "0 to 1.5 eV": 0.71}, "shares_at_the_fermi_level_percent": {"Mn 3d": 54, "Mo 4d": 26, "W 5d": 7, "B 2p": 6, "the rest": 7}, "states_at_the_fermi_level_per_eV_per_atom_of_its_element": {"W 5d": 0.43, "Mo 4d": 0.82, "Mn 3d": 0.69, "B 2p": 0.2}}, "ground_state": {"method": "r²SCAN", "program": "our DFT code", "energy_above_hull_meV_per_atom": 197, "magnetic_order": "ferrimagnetic"}, "notes_on_the_results": {"notes": ["Within 1.5 eV of the Fermi level the density of states, per eV and atom and averaged over about 0.1 eV, is highest (1.16) at −1.30 eV. Within 1.5 eV of the Fermi level it is lowest (0.58) at +0.10 eV.", "The remaining notes are on the crystal's structure and ground state.", "In its magnetic order, a distortion shifts atoms by up to 0.03 Å, which is averaged out in the structure that is given."]}, "run_times": {"this_property": ["Our DFT code, r²SCAN single point with density of states (20 atoms, 176 k-points, 1,344-point k-mesh for the density of states, spin-polarised): 3.0 min on 16 vCPUs (Intel Xeon)."]}}